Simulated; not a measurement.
{"series": "Fe on Nb's site in different crystals", "what_changes": "the host, in order of its band gap", "about": "These values are gathered from the members' own records, and the series may have further members that aren't given here. A pair of members is compared in the methods that have both. The methods disagree on it if two put it in opposite orders, each by more than any stated margin, and it's otherwise too close to tell if one is within that margin. Signs are counted likewise. A percentage is null where the mean size is within the margin. Agreement between methods doesn't show that they're right.", "quantities": [{"quantity": "the acceptor level, at which it turns negative, in eV above the valence-band top", "methods_and_checks": ["Each member is one guest atom in a supercell at one k-point, corrected for the cell's size, and usually by a larger cell in r²SCAN, which in narrow gaps has four. With VASP its structures were searched for in PBEsol and relaxed in r²SCAN, with rVV10 where that is named. The hybrids HSE06 and DD-RSH-CAM, in our DFT code, start mainly from those and from each other's, and r²SCAN's levels are set against HSE06's band edges, so the three aren't independent. Spin–orbit coupling is left out. Where an element has several sites, members may be on different ones. A value that isn't settled is left out, and the members' own records have further doubts. On 104 measured levels r²SCAN was 14% of the gap off on average, which passed our mark. It missed on 3d metals on a site and in Ge. On 105 measured levels HSE06 was 13% of the gap off on average, which passed our mark. It missed on 3d metals on a site, on interstitials and in Ge. On 98 measured levels DD-RSH-CAM was 16% of the gap off on average, which passed our mark. It missed on 3d metals on a site, on interstitials, in Ge, on single acceptors, on interstitial hydrogen and on 3d metals. The tests of the method as it's run here weren't blind: the calculation, and our rules for which values count, were refined after results on those cases had been seen, though nothing was fitted to them. In earlier blind tests against measurement, all three passed our mark on hydrogen and missed it on single donors, and r²SCAN passed it on 3d metals and missed it on single acceptors. A level in the gap is never negative, so the tally of signs says nothing here."], "members": [{"member": "Nb2O5 (C2/c)", "note": "It is (0/−2) in r²SCAN. It isn't settled in HSE06. At a charge of −3 the larger supercell gave no usable energy for its lowest state.", "r²SCAN": 1.79, "DD-RSH-CAM": 1.72}, {"member": "LiNbO3 (R3c)", "note": "It is (0/−2) in r²SCAN and HSE06. It is (+4/−2) in DD-RSH-CAM. It has no larger supercell.", "r²SCAN": 2.21, "HSE06": 1.63, "DD-RSH-CAM": 2.31}], "agreement": {"margin": 0.05, "all methods": {"on_each_member's_sign": {"agree": 2, "disagree": 0}, "on_each_pair's_order": {"agree": 1, "disagree": 0}}, "DD-RSH-CAM against r²SCAN": {"on_each_member's_sign": {"agree": 2, "disagree": 0}, "on_each_pair's_order": {"agree": 1, "disagree": 0}, "mean_difference": 0.015, "mean_absolute_difference_as_percent_of_the_mean_size": 4.3, "mean_absolute_difference_in_changes_between_members_as_percent_of_their_mean_size": 40.5}}}, {"quantity": "formation energy from the elements at 0 K, with the Fermi level in mid-gap, in eV", "methods_and_checks": ["The guest comes from its element at 0 K, and any atom that it replaces returns to its own, so no compound limits their chemical potentials. The Fermi level is in the middle of HSE06's gap, and each method has its own lowest charge there. The elements have r²SCAN's structures and magnetic orders in each method, but for weak moments and moves worth under 0.05 eV, and any change that r²SCAN found in a larger supercell is added in each. Unless it's noted otherwise, the r²SCAN and rev-vdW-DF2 values are VASP's, shifted by our DFT code's difference from it on single points in r²SCAN. The HSE06 value comes from the same code and supercells as its levels, with no dispersion forces. The rev-vdW-DF2 value comes from single points in VASP on r²SCAN's structures and spins, at each charge within 0.5 eV of the lowest in r²SCAN. HSE06's and rev-vdW-DF2's formation energies haven't been checked against measurements."], "members": [{"member": "Nb2O5 (C2/c)", "note": "The charge in mid-gap is −2 in r²SCAN, 0 in rev-vdW-DF2. The shift of VASP's values is 0.46 eV upwards. At a charge of −3 the larger supercell gave no usable energy for its lowest state.", "r²SCAN": 6.77, "rev-vdW-DF2": 6.79}, {"member": "LiNbO3 (R3c)", "note": "The charge in mid-gap is −2 in r²SCAN, −1 in rev-vdW-DF2. The shift of VASP's values is 0.56 eV upwards. It has no larger supercell.", "r²SCAN": 6.61, "rev-vdW-DF2": 6.83}], "agreement": {"margin": 0.1, "rev-vdW-DF2 against r²SCAN": {"on_each_member's_sign": {"agree": 2, "disagree": 0}, "on_each_pair's_order": {"agree": 0, "disagree": 0, "too_close_to_tell": 1}, "mean_difference": 0.12, "mean_absolute_difference_as_percent_of_the_mean_size": 1.8, "mean_absolute_difference_in_changes_between_members_as_percent_of_their_mean_size": 125.0}}}]}